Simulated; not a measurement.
{"formula": "Y3Ni3Ir", "space_group": "Cmcm", "property": "orbital make-up of the electronic states", "method": {"name": "r²SCAN, with Löwdin's projections of the states", "program": "our DFT code", "known_error": "In our tests on 61 crystals, our DFT code and VASP agreed within 0.05 eV on a centre and 1 point on a share nine times in ten, but another choice of orbitals often changes a share by 10 to 60% of itself, and typically moves a centre by 0.1 eV, or by 0.3 for an early metal's d and 0.7 for a metal's p."}, "notes": ["Our DFT code projects the states on free atoms' orbitals, made orthogonal by Löwdin's method, and our own script averages over energy, so counts and shares are approximate.", "A shell's centre is the mean energy of the middle 80% of its filled states, over all its element's atoms, and its marks are the means around their 10% and 90% points. Its count includes its share of the bonds, so a formally empty shell has one too.", "Energies are from the Fermi level, and states are counted down to −12 eV, or −17 for Y 4d. A shell may have gaps between its marks, so its centre is a mean and needn't be a level. Weight in a distant band can pull a mark far out, and the centre too.", "Densities of states are of both spins, and are converged to about 5%, except beside narrow peaks and in dips. Those at the Fermi level are averaged over about 0.1 eV, so beside a steep edge they take in its tail.", "The rest of the states lies in shells that aren't named, such as most elements' outer s, or in no orbital, as between the atoms. Most metals' empty p shells aren't projected on, so their neighbours' counts and shares take in part of that weight.", "The d shell of Y is wide enough to take in part of the neighbours' states, so its weight in the filled states and at the Fermi level can be too high.", "These states are calculated without spin–orbit coupling, which would split Ir 5d."], "structure": {"cell": {"a": 4.224, "b": 9.614, "c": 12.836}, "sites": [["Y", "4c", 0, 0.0107, 0.25], ["Y", "8f", 0, 0.2794, 0.6011], ["Ni", "4c", 0, 0.3081, 0.25], ["Ni", "8f", 0, 0.4307, 0.0873], ["Ir", "4a", 0, 0, 0]], "relaxed_in": "r²SCAN", "starting_structure": "a calculated one from the Alexandria database"}, "values": {"filled_shells": {"Y 4d": {"electrons_per_atom": 2.1, "centre_eV": -2.31, "lower_mark_eV": -4.3, "upper_mark_eV": -0.4}, "Ni 3d": {"electrons_per_atom": 8.8, "centre_eV": -1.99, "lower_mark_eV": -3.3, "upper_mark_eV": -0.8}, "Ir 5d": {"electrons_per_atom": 8.1, "centre_eV": -2.81, "lower_mark_eV": -4.2, "upper_mark_eV": -0.8}}, "states_at_the_fermi_level_per_eV_per_atom": 0.63, "mean_states_per_eV_per_atom_in_ranges_from_the_fermi_level": {"−1.5 to 0 eV": 1.15, "−0.3 to 0 eV": 0.7, "0 to 0.3 eV": 0.8, "0 to 1.5 eV": 0.84}, "shares_at_the_fermi_level_percent": {"Y 4d": 43, "Ni 3d": 29, "Ir 5d": 12, "the rest": 16}, "states_at_the_fermi_level_per_eV_per_atom_of_its_element": {"Y 4d": 0.63, "Ni 3d": 0.42, "Ir 5d": 0.51}}, "ground_state": {"method": "r²SCAN", "program": "our DFT code", "energy_above_hull_meV_per_atom": 57, "magnetic_order": "none"}, "notes_on_the_results": {"notes": ["Within 1.5 eV of the Fermi level the density of states, per eV and atom and averaged over about 0.1 eV, is highest (1.94) at the lower end of that range. Within 1.5 eV of the Fermi level it is lowest (0.62) at −0.05 eV."]}, "run_times": {"this_property": ["Our DFT code, r²SCAN single point with density of states (14 atoms, 243 k-points, 1,445-point k-mesh for the density of states): 89 s on 16 vCPUs (Intel Xeon)."]}}